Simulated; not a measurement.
{"property": "XPS core-level shifts at a defect", "host": "bulk hexagonal BN", "formula": "BN", "space_group": "P6_3/mmc", "defect": "a vacancy of B next to an interstitial H", "symbol": "v_B–H_i(-2)", "charge": -2, "series": ["Core-level shifts of the host's atoms around an interstitial guest next to a vacancy of B in bulk hexagonal BN"], "method": "Every value is calculated by DFT, and not measured, in the plane-wave PAW program VASP 6.6.1. The cell has 168 sites, on the measured lattice (Wyckoff, Crystal Structures, volume 1, 1963), with one mean-value k-point, a cutoff of 410 eV and the PAW files B_GW, H and N. The start is the lowest state of this charge in an earlier search of many sites, shapes and spins, in r²SCAN and HSE06. Its relaxation is in the meta-GGA r²SCAN, as a closed shell. That state's bonds, charges and core levels are used to choose at most three atoms, within 5.5 Å of the defect. On that structure, r²SCAN, the screened hybrid HSE06 and the GGA PBEsol give each one's binding energy as the difference of two total energies (ΔSCF), without and with a whole core hole. Its electron leaves the cell, the valence electrons relax, and the atoms and the other core electrons are held. The hole has no spin, and there is no spin–orbit coupling. Such an energy holds a constant of the PAW file, so only its shift is given, from a reference in the same supercell. Our own code aligns each cell with the perfect one by its far atoms' core levels, and takes out the potential of a charged defect's images, as Kumagai and Oba's point charges (Phys. Rev. B 89, 195205) in the crystal's calculated static permittivity. Bader charges are from critic2, with the smooth valence density summed in the whole density's basins, so they can differ from all-electron ones. The warm-ups start from neutral atoms' density, which in a charged cell draws a harmless warning from VASP's mixer (BRMIX).", "definitions": "A positive shift is to a higher binding energy. It's that between two peaks of one sample, with one Fermi level, in the limit of few defects. A defect that moves the Fermi level also moves all the peaks together, which isn't counted. A charged defect's own potential is counted, with no screening by free carriers or by a nearby defect of the other sign. The initial-state part is from the Kohn–Sham core level in the ground state, and the screening part is the rest, which is negative where the electrons screen the hole better than at the reference. The final state is the one that an SCF with a closed shell reached, and there are no satellites, widths or intensities. Few atoms lie beside a dilute defect, so a shift doesn't show that its peak could be seen. A small v is a vacancy.", "lab_check": "This method missed its lab check, whose mark was a mean miss of 25%. On 36 shifts of a host's atom with one or two known bonds changed, r²SCAN's mean miss was 0.63 eV, or 56% of the measured shifts' mean size (59% in HSE06 and 52% in PBEsol). Of the 34 that were measured at 0.3 eV or more, it gave 33 the right sign and 1 almost no shift, but it gave the smaller shift of Si–H in silicon the wrong sign. All are lines of O, C, Si, Ge or As, so no metal's line was checked, and none was measured at a lone defect in a bulk crystal. They are of the same bond at a surface, at an interface or in a film, where its strain, screening and charge differ. Our shift was too large in 13 of the 14 where our defect was charged (mostly O–H), and too small in 15 of the 22 where it was neutral. On 6 shifts between two forms of a guest, mostly in heavily doped or implanted samples, r²SCAN's mean miss was 2.55 eV (89%), with every sign right. Most of that miss is from two shifts in SiO₂ between forms of opposite charge, which it made about 2.5 times too large.", "known_error": "In our tests in r²SCAN, a cell about twice as large moved 35 shifts at 16 charged defects by a mean 0.02 eV (1.5% of their mean size) and at most 0.08, and 12 shifts at 6 neutral ones by a mean 0.04 eV (6%) and at most 0.15, at a deep defect in silicon. A cutoff of 600 eV with harder PAW files for the light elements moved 20 shifts by a mean 0.01 eV (0.7%). Like atoms' core levels in the perfect cells differ by up to 0.04 eV, and mostly by under 0.01, so a shift of under 0.1 eV means little. Searching 61 defects again, with three times the random moves, found a lower state at 7 of their 183 stable charges (4%).", "notes": ["H has no core level.", "In our test on one pair of gas molecules, the frozen core of this PAW file for B made the B 1s shift 7% larger than all-electron ΔSCF's in PySCF."], "lines": [{"line": "N 1s", "atom": "N2", "which": "an N that is bonded to H, and is on or near a site of its own, 1.1 Å from the nearest part of the defect", "neighbours_in_r²SCAN": "1 H at 1.06 Å and 2 B at 1.40 to 1.41 Å", "Bader_charge_in_r²SCAN_e": -2.04, "against": "the line of N in the perfect crystal", "shift_eV": {"r²SCAN": -2.61, "HSE06": -2.65, "PBEsol": -2.58}, "agreement_between_methods": "The three methods agree on the sign. They span 0.07 eV, or 3% of their mean size.", "parts_in_r²SCAN_eV": {"initial_state": -2.59, "screening": -0.02}, "alignment_and_images_included_in_r²SCAN_eV": -1.39, "reference_sites_in_r²SCAN": [{"neighbours": "3 B at 1.45 Å", "Bader_charge_e": -2.22}]}, {"line": "B 1s", "atom": "B14", "which": "the B whose bonds the defect changes most, or one of several such, which is on or near a site of its own, 3.0 Å from the nearest part of the defect", "neighbours_in_r²SCAN": "4 N at 1.53 to 1.64 Å", "Bader_charge_in_r²SCAN_e": 2.24, "against": "the line of B in the perfect crystal", "shift_eV": {"r²SCAN": -1.66, "HSE06": -1.7, "PBEsol": -1.52}, "agreement_between_methods": "The three methods agree on the sign. They span 0.18 eV, or 11% of their mean size.", "parts_in_r²SCAN_eV": {"initial_state": -1.59, "screening": -0.07}, "alignment_and_images_included_in_r²SCAN_eV": -1.31, "reference_sites_in_r²SCAN": [{"neighbours": "3 N at 1.45 Å", "Bader_charge_e": 2.22}]}, {"line": "N 1s", "atom": "N3", "which": "of the N at and around the defect, the one with the largest initial-state shift, which is on or near a site of its own, 1.5 Å from the nearest part of the defect", "neighbours_in_r²SCAN": "2 B at 1.38 Å", "Bader_charge_in_r²SCAN_e": -2.12, "against": "the line of N in the perfect crystal", "shift_eV": {"r²SCAN": -4.46, "HSE06": -4.52, "PBEsol": -4.3}, "agreement_between_methods": "The three methods agree on the sign. They span 0.22 eV, or 5% of their mean size.", "parts_in_r²SCAN_eV": {"initial_state": -4.2, "screening": -0.26}, "alignment_and_images_included_in_r²SCAN_eV": -1.39, "reference_sites_in_r²SCAN": [{"neighbours": "3 B at 1.45 Å", "Bader_charge_e": -2.22}]}], "structure_in_r²SCAN": {"shape": "One H lies between the sites, with 1 N at 1.06 Å. A 3-fold site of B is empty, 0.48 Å from the H. Of the host's other atoms, these have drawn together: B–N from 3.33 to 1.64 Å.", "largest_force_eV_per_Å": 0.02, "triplet_above_the_closed_shell_at_this_structure_and_k_point_eV": 3.9, "nearest_and_most_shifted_atoms": {"columns": "atom, x, y and z (Å from the defect's middle), Bader charge (e), and initial-state shift (eV; B 1s and N 1s) from its own site in the perfect crystal, or for one of the defect's own atoms from its reference", "rows": ["H1 0.167 -0.169 -0.036 +0.56 –", "N2 1.147 -0.571 -0.011 -2.04 -2.59", "N3 -1.448 -0.544 0.084 -2.12 -4.20", "N4 -0.162 1.875 -0.923 -2.17 -2.99", "B5 1.098 -1.980 0.042 +2.21 -2.04", "B6 2.322 0.191 -0.092 +2.22 -1.84", "B7 -1.435 -1.927 0.074 +2.20 -2.62", "B8 -2.621 0.169 -0.044 +2.20 -2.59", "N9 -0.165 -2.699 0.078 -2.22 -1.88", "B10 -1.389 2.393 -0.371 +2.22 -1.67", "B11 1.053 2.404 -0.379 +2.21 -1.59", "N12 2.314 1.650 -0.196 -2.22 -1.55", "N13 -2.644 1.648 -0.182 -2.21 -1.88", "B14 -0.165 1.625 -2.543 +2.24 -1.59", "N15 -0.165 0.151 -2.967 -2.20 -2.25", "B16 1.063 -0.547 -3.116 +2.21 -1.66", "N17 -1.436 2.341 -3.069 -2.20 -2.06", "N18 1.104 2.341 -3.075 -2.20 -2.05"]}, "primitive_cell_Å": ["2.5040 0.0000 0.0000", "-1.2520 2.1685 0.0000", "0.0000 0.0000 6.6610"], "supercell_matrix": [[-2, 3, -1], [-2, 3, 1], [5, 3, -1]], "nearest_image_Å": 12.8}, "run_times": ["r²SCAN relaxation in VASP, with core levels and a triplet's single point (168 atoms): 455 s on 16 vCPUs (AMD EPYC).", "r²SCAN relaxation of the perfect cell in VASP, with core levels (168 atoms): 107 s on 16 vCPUs (AMD EPYC).", "r²SCAN single point in VASP, and its Bader charges in critic2, 2 runs (168 atoms): 105 to 213 s each on 16 vCPUs (AMD EPYC).", "r²SCAN single points without a core hole and with each, in VASP, from a semilocal warm-up, 3 runs (168 atoms): 460 to 602 s each on 16 vCPUs (AMD EPYC, Intel Xeon).", "HSE06 single point without a core hole, in VASP, from a semilocal warm-up, 2 runs (168 atoms): 418 to 569 s each on 16 vCPUs (AMD EPYC, Intel Xeon).", "HSE06 single point with a core hole, in VASP, from a semilocal warm-up, 5 runs (168 atoms): 329 to 527 s each on 16 vCPUs (AMD EPYC, Intel Xeon).", "PBEsol single points without a core hole and with each, in VASP, from a semilocal warm-up, 3 runs (168 atoms): 134 to 242 s each on 16 vCPUs (AMD EPYC).", "PBEsol single point without a core hole, in VASP, from a semilocal warm-up (168 atoms): 57 s on 16 vCPUs (AMD EPYC)."]}